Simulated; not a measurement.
{"material": "amorphous As₃₅Te₆₅", "family": "infrared chalcogenide glasses", "design": {"base": "Te", "second": "As", "second_percent": 35, "third": null, "third_percent": 0, "fourth": null, "fourth_percent": 0}, "nominal_atomic_percent": {"As": 35.0, "Te": 65.0}, "method": "One cell of this glass. A learned potential (a NEP) made a melt of about 99 atoms at 1400 K. The DFT code then cooled it on r²SCAN+rVV10's own forces, from 1200 to 300 K at 14 K/ps under 0.3 GPa, at Γ, with large-core PAW datasets, a cutoff of 300 eV, a smearing of 0.15 eV, steps of 12 fs and a loose convergence of the electrons. It then relaxed the atoms and the volume at 0 K, with its usual datasets. One cell's values scatter about the glass's. The load was chosen to bring six trial glasses near their measured densities when a learned potential cooled them. So fast a quench leaves more disorder than a real glass has, and the composition may really crystallise or unmix. The DFT code calculated the cells in r²SCAN+rVV10 at Γ, without spin. A cell counts as relaxed if no force is over 0.15 eV/Å. A learned potential proposes how the ions follow a strain or a field, and directions in which it slides are pinned. That can leave one cell's modulus a fifth too high. The moduli are Voigt's averages, an upper bound. Neighbours are counted within 0.4 Å of the sum of their covalent radii but not across four-membered rings, and their means are over the atoms. The mean bond length averages each kind of bond's median. The formation energy is from the elements' crystals, in the same build and at the same cutoff but on their own k-meshes, with no correction. The electrons' responses are plain r²SCAN's. ε∞ and the Born charges are by perturbation theory, on a shifted 2×2×2 mesh. The spectrum is the DFT code's, of independent electrons on a 2×2×2 mesh, with the empty bands raised by HSE06's shift. Tauc's line is fitted where α is 100,000 to 400,000 per cm. The index is at 1550 nm, from that spectrum alone. The index leaves out the defects' absorption, below the Tauc gap or under 0.25 eV in r²SCAN. From that cut up to the foot of the range of Tauc's fit, or to 0.2 eV above the cut if that is higher, ε₂ is capped by a curve of Tauc's form, (1 − cut/E)², which is scaled to meet the spectrum there, so that ε₂ falls to zero with no step. That shape is a choice. The cut, and the share of ε₂ that the cap keeps, are the whole glass's. A nearly gapless cell's index can be a fifth from the others'. In plain r²SCAN this cell's gap is 0.81 eV at Γ, but 0.59 eV on the spectrum's mesh, so a gap at Γ overstates its band gap.", "check_against_measurements": "None of these values has been checked against measurements.", "atoms_in_the_cell": {"As": 36, "Te": 66}, "density_g_per_cm3": 5.369, "youngs_modulus_gpa": null, "mean_coordination": 2.392, "mean_bond_length_angstrom": 2.665, "formation_energy_ev_per_atom": 0.11, "static_dielectric_constant": 21.145, "refractive_index": 4.038, "tauc_gap_ev": 0.859, "bulk_modulus_gpa": null, "shear_modulus_gpa": null, "electronic_dielectric_constant": 14.805, "hse06_gap_between_levels_at_gamma_ev": 1.083, "failures": [], "structure_relaxed_by_dft": {"cubic_cell_side_angstrom": 15.094, "positions_angstrom": {"As": [[4.379, 3.212, 10.048], [7.2, 9.19, 1.489], [6.607, 11.035, 12.043], [7.236, 13.583, 7.652], [9.802, 11.321, 14.745], [9.545, 7.829, 9.275], [13.296, 2.129, 0.758], [3.102, 2.057, 5.094], [13.699, 14.129, 2.393], [11.644, 13.71, 1.068], [12.454, 11.505, 5.452], [13.696, 8.847, 7.961], [2.137, 2.657, 12.843], [3.293, 14.083, 13.609], [10.628, 10.736, 1.919], [5.616, 2.963, 7.09], [2.121, 1.673, 7.36], [11.841, 10.415, 10.746], [14.885, 8.832, 14.921], [14.319, 10.384, 4.299], [2.906, 1.279, 1.629], [8.08, 7.096, 3.986], [5.241, 10.02, 0.164], [14.156, 9.462, 10.352], [14.826, 5.181, 0.043], [7.238, 0.441, 0.525], [5.247, 7.952, 9.667], [4.279, 3.861, 12.392], [13.199, 4.216, 8.406], [6.097, 14.782, 5.75], [5.345, 12.651, 4.76], [13.022, 2.296, 5.186], [8.998, 1.918, 5.879], [2.546, 4.481, 8.884], [7.168, 3.55, 5.25], [3.424, 6.15, 12.643]], "Te": [[7.917, 0.788, 8.725], [4.498, 5.187, 2.478], [5.614, 7.573, 12.256], [14.051, 4.623, 5.989], [7.428, 9.429, 9.127], [8.825, 12.186, 11.204], [12.856, 1.271, 7.645], [1.765, 9.531, 13.287], [10.602, 8.205, 11.638], [5.091, 0.916, 14.144], [0.434, 3.772, 11.143], [10.762, 10.01, 8.309], [6.29, 5.965, 0.419], [12.4, 13.751, 13.613], [0.734, 12.011, 12.906], [0.111, 12.003, 2.456], [8.173, 11.275, 2.771], [12.771, 13.448, 9.973], [13.285, 6.679, 9.448], [6.582, 4.479, 9.239], [0.915, 7.562, 7.191], [4.886, 12.311, 10.426], [10.704, 3.437, 4.631], [1.335, 14.945, 0.094], [3.131, 12.73, 6.226], [4.341, 5.277, 6.827], [8.847, 14.641, 12.48], [4.966, 9.149, 6.565], [1.22, 7.059, 1.158], [13.643, 1.761, 11.738], [10.278, 3.702, 10.944], [5.662, 8.157, 3.987], [3.733, 14.761, 7.993], [9.368, 13.056, 6.269], [13.601, 6.947, 13.605], [2.596, 0.429, 11.475], [8.605, 9.025, 14.275], [11.073, 1.081, 1.686], [14.791, 11.611, 6.642], [10.541, 3.919, 8.19], [12.291, 10.976, 13.85], [3.506, 11.041, 1.845], [8.281, 5.555, 11.57], [6.263, 12.243, 14.358], [8.046, 5.818, 6.268], [10.857, 8.135, 1.396], [8.567, 4.527, 0.989], [12.978, 7.682, 3.136], [6.578, 0.521, 11.188], [0.138, 15.066, 6.958], [12.372, 3.274, 13.659], [9.554, 8.99, 5.117], [2.445, 8.979, 5.349], [12.196, 13.948, 4.535], [6.292, 1.508, 2.704], [13.085, 4.493, 1.995], [2.213, 6.642, 10.367], [8.305, 14.935, 4.204], [8.169, 2.557, 14.242], [15.064, 12.038, 10.072], [4.611, 13.538, 2.395], [1.176, 1.089, 3.627], [11.62, 7.169, 5.523], [3.546, 9.985, 9.603], [2.62, 3.844, 0.855], [2.428, 4.599, 4.859]]}}, "notes_on_the_results": {"why_null": "Values of youngs_modulus_gpa, bulk_modulus_gpa and shear_modulus_gpa that aren't known to be sound are left out."}, "run_times": ["melt and quench on a learned NEP in LAMMPS, and an anneal on PET-MAD-S 1.6, of which only 4 hot melts are used here, 6 runs (97 to 102 atoms): 1,235 to 1,303 s each on 4 vCPUs (AMD EPYC).", "r²SCAN+rVV10 dynamics in the DFT code, for one of a quench's four stages, 16 runs (97 to 102 atoms): 158 to 215 s each on one H100.", "r²SCAN+rVV10 relaxation, 4 runs (97 to 102 atoms): 115 to 638 s each on 8 vCPUs (AMD EPYC, Intel Xeon).", "r²SCAN optical spectrum and HSE06 levels in the DFT code, 4 runs (97 to 102 atoms): 138 to 212 s each on 16 vCPUs (AMD EPYC, Intel Xeon).", "r²SCAN+rVV10 elastic constants in the DFT code, with the ions' moves proposed by the learned potential PET-MAD-S 1.6, 4 runs (97 to 102 atoms): 270 to 950 s each on 16 vCPUs (AMD EPYC, Intel Xeon).", "r²SCAN response to a field in the DFT code, 4 runs (97 to 102 atoms): 24 to 45 s each on one H100.", "r²SCAN+rVV10 force constants in the DFT code, along moves proposed by the learned potential PET-MAD-S 1.6, 4 runs (97 to 102 atoms): 157 to 196 s each on 16 vCPUs (AMD EPYC)."]}